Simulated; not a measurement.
{"formula": "Cr2WO6", "space_group": "P4_2/mnm", "property": "surface energy and band edges", "of": {"face": "(1 1 0)", "termination": "3 O, with Cr4W2O6 at 1.28 Å beneath it as cut"}, "method": {"name": "r²SCAN+U (U = 1 eV on Cr and 3 eV on W) on a slab", "program": "dft", "known_error": "Magnets with a gap are untested, and on ten faces of other crystals ionisation energies were on average 0.8 eV too low in r²SCAN and 0.4 eV off in HSE06, and up to 1.7 and 1.1 too low. No slab in those tests had a U."}, "notes": ["The slab was started in the crystal's magnetic order, and no other was tried at the face.", "The band edges are the crystal's own, and leave out the face's states in the gap.", "The moments are sizes, for each element's outermost atoms, however deep those lie. Each is within a sphere whose radius is about 0.4 of its atom's shortest bond, so a change in that bond at the face changes the value by that alone.", "The cut breaks 6.9 Cr–O (1.98 Å) and 3.5 W–O (1.94 Å) bonds per nm², for the two new faces together.", "With a U, the d or f electrons at a face may have several states, and no other was sought.", "The slab is bare and stoichiometric. A learned potential (PET-OMat) chose its cut and starting positions, from which r²SCAN+U relaxed it, with its middle held. A reconstruction may have been missed.", "The values leave out spin–orbit coupling.", "The remaining notes are on the crystal's structure and ground state.", "In our tests on oxides, the gap in r²SCAN with a U missed measured ones by 0.5 eV on average, and was about as often too wide as too narrow.", "r²SCAN+U can choose the wrong magnetic order, or give one to a crystal that really has none."], "caution": "Some of these results are doubtful; see the notes after them.", "values": {"surface_energy_J_per_m2": 1.38, "ionisation_energy_eV": 7.19, "electron_affinity_eV": 5.41, "gap_at_face_eV": 0.47, "filled_surface_states_above_valence_top_eV": 1.13, "empty_surface_states_below_conduction_bottom_eV": 0.17, "tensile_surface_stress_averaged_over_directions_N_per_m": 0.6, "outer_atoms_move_out_from_slab_middle_A": {"O": -0.01}, "moment_within_spheres_of_topmost_atoms_μB": {"Cr": 2.27}, "their_moment_within_spheres_in_the_crystal_μB": {"Cr": 2.4}}, "structure": {"cell": {"a": 4.587, "c": 8.892}, "sites": [["Cr", "4e", 0, 0, 0.3351], ["W", "2a", 0, 0, 0], ["O", "4f", 0.299, 0.299, 0], ["O", "8j", 0.3048, 0.3048, 0.3396]], "relaxed_in": "r²SCAN+U (U = 1 eV on Cr and 3 eV on W)", "starting_structure": "a measured one from the Crystallography Open Database", "slab": {"atoms": 108, "thickness_A": 19.5, "surface_cell": {"a": 6.49, "b": 8.89, "gamma": 90.0}}}, "ground_state": {"method": "r²SCAN+U", "program": "dft", "energy_above_hull_meV_per_atom": 0, "magnetic_order": "antiferromagnetic"}, "notes_on_the_results": {"notes": ["A calculation of the band edges in HSE06 failed.", "The surface stress isn't converged with thickness: a thinner slab gives 0.9 N/m.", "Another cut of this face gives 1.29 J/m²."]}, "run_times": {"this_property": ["The learned potential PET-OMat, first guess at the structure, which DFT may not use (18 atoms): 11 s on 4 vCPUs (Intel Xeon).", "The learned potential PET-OMat, screening and relaxations of candidate slabs, 4 runs: from 50 s (at most 96 atoms, 1 face) to 3.8 min (at most 96 atoms, 11 faces) on 16 vCPUs, summing to 8.6 min.", "r²SCAN+U relaxation in a fixed cell, 8 runs (spin-polarised, cell with vacuum): from 18 s (36 atoms, 16 k-points, 4 steps) to 4.7 min (108 atoms, 12 k-points, 6 steps) on 16 vCPUs (AMD EPYC), summing to 15 min.", "r²SCAN+U single point, 11 runs (spin-polarised, cell with vacuum): from 17 s (36 atoms, 25 k-points) to 4.3 min (108 atoms, 20 k-points) on 16 vCPUs (AMD EPYC), summing to 16 min.", "r²SCAN+U single point, 5 runs (spin-polarised): from 18 s (18 atoms, 75 k-points) to 1.8 min (18 atoms, 220 k-points) on 4 vCPUs (AMD EPYC), summing to 3.4 min.", "r²SCAN+U single point with band energies, 4 runs (spin-polarised, cell with vacuum): from 59 s (54 atoms, 25 k-points, bands at 17 k-points) to 6.8 min (108 atoms, 20 k-points, bands at 16 k-points) on 16 vCPUs (AMD EPYC), summing to 18 min.", "r²SCAN+U single point with band energies (18 atoms, 75 k-points, bands at 1 k-point, spin-polarised): 22 s on 4 vCPUs (AMD EPYC).", "HSE06 single point with band energies (18 atoms, 75 k-points, bands at 6 k-points, spin-polarised): 66 s on 16 vCPUs (AMD EPYC).", "HSE06 single point, unfinished, 2 runs (72 atoms, spin-polarised, cell with vacuum): 5.0 h (4 k-points) and 5.0 h (6 k-points) on 16 vCPUs (AMD EPYC).", "HSE06 single point, 2 runs (spin-polarised, cell with vacuum): 8.9 min (36 atoms, 9 k-points) and 41 min (54 atoms, 6 k-points) on 16 vCPUs (AMD EPYC).", "Together these used 189 vCPU-hours.", "These runs were for 4 cuts of its faces together."]}}